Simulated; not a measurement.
{"series": "H that leaves one passivated site, to end in a nearby bond (at H106, a dangling bond on As, backed by two Ga) in a stack of Al₂O₃ on As-terminated GaAs(001), by the charge", "what_changes": "the charge", "about": "These values are gathered from the members' own records, and the series may have further members that aren't given here. A pair of members is compared in the methods that have both. The methods disagree on it if two put it in opposite orders, each by more than any stated margin, and it's otherwise too close to tell if one is within that margin. Signs are counted likewise. A percentage is null where the mean size is within the margin. Agreement between methods doesn't show that they're right.", "quantities": [{"quantity": "the barrier from the start, in eV", "methods_and_checks": [{"for": ["no added charge"], "about": "Plane-wave PAW DFT, with waves that fade out about a cutoff of 510 eV and end at 561, the one k-point (¼, ¼, ¼) and 0.01 eV of Gaussian smearing. A learned potential proposed each route, and r²SCAN and HSE06 each relaxed its ends and its elastic band, unless a member's note says otherwise. The other hybrids are single points on HSE06's path, and the other functionals on r²SCAN's. Each member has its own lowest route, so the partner atoms can differ, as well as what the series changes. A route has a start and an end. Each is this route's own local minimum, with the reactants or the products side by side, and their lowest form can lie well under it. Against 10 measured activation energies of H₂'s reaction with dangling bonds and of the H's loss, with zero-point terms, HSE06 was 0.35 eV off on average (16% of their size). That missed our marks, but beat predicting no change between like cases. The others' mean misses were: HISS 0.36 eV (17%), r²SCAN 0.39 eV (18%). At the Si and Ge of a channel, its barriers counted from H₂ in the gas were on average 0.33 eV too low (21%), and its energies to free an H atom 0.48 eV too high (18%). Some of the measured barriers count from H₂ dissolved in the oxide, which could move that first error by 0.1 eV (6%) either way. Those are all in Si, SiGe, SiC or SiO₂, and no other material's, passivant's or step's energy was checked. On Al₂O₃ on As-terminated GaAs(001): Its faces' As was allowed to bond to the film's metal but not to O, which sets a large dipole. Eight As atoms there are threefold. In HSE06 the film's bands, and probably its defects' levels with them, lie 1.0 eV lower against the channel than on a cation-terminated (001) face, and the barrier for electrons is 0.4 eV in place of 1.4. Measured barriers are nearer the latter."}, {"for": ["+1"], "about": "Plane-wave PAW DFT, with waves that fade out about a cutoff of 510 eV and end at 561, the one k-point (¼, ¼, ¼) and 0.01 eV of Gaussian smearing. A learned potential proposed each route, and r²SCAN and HSE06 each relaxed its ends and its elastic band, unless a member's note says otherwise. The other hybrids are single points on HSE06's path, and the other functionals on r²SCAN's. Each member has its own lowest route, so the partner atoms can differ, as well as what the series changes. A route has a start and an end. Each is this route's own local minimum, with the reactants or the products side by side, and their lowest form can lie well under it. Against 10 measured activation energies of H₂'s reaction with dangling bonds and of the H's loss, with zero-point terms, HSE06 was 0.35 eV off on average (16% of their size). That missed our marks, but beat predicting no change between like cases. The others' mean misses were: HISS 0.36 eV (17%), r²SCAN 0.39 eV (18%). At the Si and Ge of a channel, its barriers counted from H₂ in the gas were on average 0.33 eV too low (21%), and its energies to free an H atom 0.48 eV too high (18%). Some of the measured barriers count from H₂ dissolved in the oxide, which could move that first error by 0.1 eV (6%) either way. Those are all in Si, SiGe, SiC or SiO₂, and no other material's, passivant's or step's energy was checked. For Al₂O₃ on As-terminated GaAs(001), the HSE06 barrier for holes from GaAs into amorphous Al₂O₃, as a mean over its interfaces, is 1.01 eV (36%) over the median of 3 laboratories' measurements, which span 0.7 eV. For Al₂O₃ on As-terminated GaAs(001), the HSE06 barrier for electrons from the valence edge of GaAs into amorphous Al₂O₃, as a mean over its interfaces, is 1.87 eV (54%) under the median of 2 laboratories' measurements. On Al₂O₃ on As-terminated GaAs(001): Its faces' As was allowed to bond to the film's metal but not to O, which sets a large dipole. Eight As atoms there are threefold. In HSE06 the film's bands, and probably its defects' levels with them, lie 1.0 eV lower against the channel than on a cation-terminated (001) face, and the barrier for electrons is 0.4 eV in place of 1.4. Measured barriers are nearer the latter."}], "members": [{"member": "no added charge", "note": "It breaks As85–Ga94 and As101–H243. It forms As85–H243 and Ga94–As104. In HSE06 and r²SCAN H243 ends on As85 alone, and not midway in a bond.", "HSE06": 1.66, "HISS": 1.84, "r²SCAN": 1.57, "RPBE": 1.46}, {"member": "+1", "note": "It breaks As85–Ga94 and As101–H243. It forms As85–H243. In HSE06 and r²SCAN H243 ends on As85 alone, and not midway in a bond."}]}, {"quantity": "the reverse barrier, in eV", "methods_and_checks": [{"for": ["no added charge"], "about": "Plane-wave PAW DFT, with waves that fade out about a cutoff of 510 eV and end at 561, the one k-point (¼, ¼, ¼) and 0.01 eV of Gaussian smearing. A learned potential proposed each route, and r²SCAN and HSE06 each relaxed its ends and its elastic band, unless a member's note says otherwise. The other hybrids are single points on HSE06's path, and the other functionals on r²SCAN's. Each member has its own lowest route, so the partner atoms can differ, as well as what the series changes. A route has a start and an end. Each is this route's own local minimum, with the reactants or the products side by side, and their lowest form can lie well under it. Against 10 measured activation energies of H₂'s reaction with dangling bonds and of the H's loss, with zero-point terms, HSE06 was 0.35 eV off on average (16% of their size). That missed our marks, but beat predicting no change between like cases. The others' mean misses were: HISS 0.36 eV (17%), r²SCAN 0.39 eV (18%). At the Si and Ge of a channel, its barriers counted from H₂ in the gas were on average 0.33 eV too low (21%), and its energies to free an H atom 0.48 eV too high (18%). Some of the measured barriers count from H₂ dissolved in the oxide, which could move that first error by 0.1 eV (6%) either way. Those are all in Si, SiGe, SiC or SiO₂, and no other material's, passivant's or step's energy was checked. On Al₂O₃ on As-terminated GaAs(001): Its faces' As was allowed to bond to the film's metal but not to O, which sets a large dipole. Eight As atoms there are threefold. In HSE06 the film's bands, and probably its defects' levels with them, lie 1.0 eV lower against the channel than on a cation-terminated (001) face, and the barrier for electrons is 0.4 eV in place of 1.4. Measured barriers are nearer the latter."}, {"for": ["+1"], "about": "Plane-wave PAW DFT, with waves that fade out about a cutoff of 510 eV and end at 561, the one k-point (¼, ¼, ¼) and 0.01 eV of Gaussian smearing. A learned potential proposed each route, and r²SCAN and HSE06 each relaxed its ends and its elastic band, unless a member's note says otherwise. The other hybrids are single points on HSE06's path, and the other functionals on r²SCAN's. Each member has its own lowest route, so the partner atoms can differ, as well as what the series changes. A route has a start and an end. Each is this route's own local minimum, with the reactants or the products side by side, and their lowest form can lie well under it. Against 10 measured activation energies of H₂'s reaction with dangling bonds and of the H's loss, with zero-point terms, HSE06 was 0.35 eV off on average (16% of their size). That missed our marks, but beat predicting no change between like cases. The others' mean misses were: HISS 0.36 eV (17%), r²SCAN 0.39 eV (18%). At the Si and Ge of a channel, its barriers counted from H₂ in the gas were on average 0.33 eV too low (21%), and its energies to free an H atom 0.48 eV too high (18%). Some of the measured barriers count from H₂ dissolved in the oxide, which could move that first error by 0.1 eV (6%) either way. Those are all in Si, SiGe, SiC or SiO₂, and no other material's, passivant's or step's energy was checked. For Al₂O₃ on As-terminated GaAs(001), the HSE06 barrier for holes from GaAs into amorphous Al₂O₃, as a mean over its interfaces, is 1.01 eV (36%) over the median of 3 laboratories' measurements, which span 0.7 eV. For Al₂O₃ on As-terminated GaAs(001), the HSE06 barrier for electrons from the valence edge of GaAs into amorphous Al₂O₃, as a mean over its interfaces, is 1.87 eV (54%) under the median of 2 laboratories' measurements. On Al₂O₃ on As-terminated GaAs(001): Its faces' As was allowed to bond to the film's metal but not to O, which sets a large dipole. Eight As atoms there are threefold. In HSE06 the film's bands, and probably its defects' levels with them, lie 1.0 eV lower against the channel than on a cation-terminated (001) face, and the barrier for electrons is 0.4 eV in place of 1.4. Measured barriers are nearer the latter."}], "members": [{"member": "no added charge", "note": "It breaks As85–Ga94 and As101–H243. It forms As85–H243 and Ga94–As104. In HSE06 and r²SCAN H243 ends on As85 alone, and not midway in a bond.", "HSE06": 0.6, "HISS": 0.71, "r²SCAN": 0.51, "RPBE": 0.44}, {"member": "+1", "note": "It breaks As85–Ga94 and As101–H243. It forms As85–H243. In HSE06 and r²SCAN H243 ends on As85 alone, and not midway in a bond.", "HSE06": 0.68, "HISS": 0.84, "r²SCAN": 0.62}], "agreement": {"margin": 0.05, "all methods": {"on_each_member's_sign": {"agree": 2, "disagree": 0}, "on_each_pair's_order": {"agree": 1, "disagree": 0}}, "HISS against HSE06": {"on_each_member's_sign": {"agree": 2, "disagree": 0}, "on_each_pair's_order": {"agree": 1, "disagree": 0}, "mean_difference": 0.135, "mean_absolute_difference_as_percent_of_the_mean_size": 21.1, "mean_absolute_difference_in_changes_between_members_as_percent_of_their_mean_size": 62.5}, "r²SCAN against HSE06": {"on_each_member's_sign": {"agree": 2, "disagree": 0}, "on_each_pair's_order": {"agree": 1, "disagree": 0}, "mean_difference": -0.075, "mean_absolute_difference_as_percent_of_the_mean_size": 11.7, "mean_absolute_difference_in_changes_between_members_as_percent_of_their_mean_size": 37.5}}}, {"quantity": "the reaction energy, in eV", "methods_and_checks": [{"for": ["no added charge"], "about": "Plane-wave PAW DFT, with waves that fade out about a cutoff of 510 eV and end at 561, the one k-point (¼, ¼, ¼) and 0.01 eV of Gaussian smearing. A learned potential proposed each route, and r²SCAN and HSE06 each relaxed its ends and its elastic band, unless a member's note says otherwise. The other hybrids are single points on HSE06's path, and the other functionals on r²SCAN's. Each member has its own lowest route, so the partner atoms can differ, as well as what the series changes. A route has a start and an end. Each is this route's own local minimum, with the reactants or the products side by side, and their lowest form can lie well under it. Against 10 measured activation energies of H₂'s reaction with dangling bonds and of the H's loss, with zero-point terms, HSE06 was 0.35 eV off on average (16% of their size). That missed our marks, but beat predicting no change between like cases. The others' mean misses were: HISS 0.36 eV (17%), r²SCAN 0.39 eV (18%). At the Si and Ge of a channel, its barriers counted from H₂ in the gas were on average 0.33 eV too low (21%), and its energies to free an H atom 0.48 eV too high (18%). Some of the measured barriers count from H₂ dissolved in the oxide, which could move that first error by 0.1 eV (6%) either way. Those are all in Si, SiGe, SiC or SiO₂, and no other material's, passivant's or step's energy was checked. On Al₂O₃ on As-terminated GaAs(001): Its faces' As was allowed to bond to the film's metal but not to O, which sets a large dipole. Eight As atoms there are threefold. In HSE06 the film's bands, and probably its defects' levels with them, lie 1.0 eV lower against the channel than on a cation-terminated (001) face, and the barrier for electrons is 0.4 eV in place of 1.4. Measured barriers are nearer the latter."}, {"for": ["+1"], "about": "Plane-wave PAW DFT, with waves that fade out about a cutoff of 510 eV and end at 561, the one k-point (¼, ¼, ¼) and 0.01 eV of Gaussian smearing. A learned potential proposed each route, and r²SCAN and HSE06 each relaxed its ends and its elastic band, unless a member's note says otherwise. The other hybrids are single points on HSE06's path, and the other functionals on r²SCAN's. Each member has its own lowest route, so the partner atoms can differ, as well as what the series changes. A route has a start and an end. Each is this route's own local minimum, with the reactants or the products side by side, and their lowest form can lie well under it. Against 10 measured activation energies of H₂'s reaction with dangling bonds and of the H's loss, with zero-point terms, HSE06 was 0.35 eV off on average (16% of their size). That missed our marks, but beat predicting no change between like cases. The others' mean misses were: HISS 0.36 eV (17%), r²SCAN 0.39 eV (18%). At the Si and Ge of a channel, its barriers counted from H₂ in the gas were on average 0.33 eV too low (21%), and its energies to free an H atom 0.48 eV too high (18%). Some of the measured barriers count from H₂ dissolved in the oxide, which could move that first error by 0.1 eV (6%) either way. Those are all in Si, SiGe, SiC or SiO₂, and no other material's, passivant's or step's energy was checked. For Al₂O₃ on As-terminated GaAs(001), the HSE06 barrier for holes from GaAs into amorphous Al₂O₃, as a mean over its interfaces, is 1.01 eV (36%) over the median of 3 laboratories' measurements, which span 0.7 eV. For Al₂O₃ on As-terminated GaAs(001), the HSE06 barrier for electrons from the valence edge of GaAs into amorphous Al₂O₃, as a mean over its interfaces, is 1.87 eV (54%) under the median of 2 laboratories' measurements. On Al₂O₃ on As-terminated GaAs(001): Its faces' As was allowed to bond to the film's metal but not to O, which sets a large dipole. Eight As atoms there are threefold. In HSE06 the film's bands, and probably its defects' levels with them, lie 1.0 eV lower against the channel than on a cation-terminated (001) face, and the barrier for electrons is 0.4 eV in place of 1.4. Measured barriers are nearer the latter."}], "members": [{"member": "no added charge", "note": "It breaks As85–Ga94 and As101–H243. It forms As85–H243 and Ga94–As104. In HSE06 and r²SCAN H243 ends on As85 alone, and not midway in a bond.", "HSE06": 1.06, "HISS": 1.13, "r²SCAN": 1.06, "RPBE": 1.02}, {"member": "+1", "note": "It breaks As85–Ga94 and As101–H243. It forms As85–H243. In HSE06 and r²SCAN H243 ends on As85 alone, and not midway in a bond.", "r²SCAN": 0.86}]}, {"quantity": "the top's height over the separated reactants, with the site neutral, any molecule in the gas and any carrier at the band edge of GaAs, in eV", "methods_and_checks": [{"for": ["no added charge"], "about": "Plane-wave PAW DFT, with waves that fade out about a cutoff of 510 eV and end at 561, the one k-point (¼, ¼, ¼) and 0.01 eV of Gaussian smearing. A learned potential proposed each route, and r²SCAN and HSE06 each relaxed its ends and its elastic band, unless a member's note says otherwise. The other hybrids are single points on HSE06's path, and the other functionals on r²SCAN's. Each member has its own lowest route, so the partner atoms can differ, as well as what the series changes. A route has a start and an end. Each is this route's own local minimum, with the reactants or the products side by side, and their lowest form can lie well under it. Against 10 measured activation energies of H₂'s reaction with dangling bonds and of the H's loss, with zero-point terms, HSE06 was 0.35 eV off on average (16% of their size). That missed our marks, but beat predicting no change between like cases. The others' mean misses were: HISS 0.36 eV (17%), r²SCAN 0.39 eV (18%). At the Si and Ge of a channel, its barriers counted from H₂ in the gas were on average 0.33 eV too low (21%), and its energies to free an H atom 0.48 eV too high (18%). Some of the measured barriers count from H₂ dissolved in the oxide, which could move that first error by 0.1 eV (6%) either way. Those are all in Si, SiGe, SiC or SiO₂, and no other material's, passivant's or step's energy was checked. On Al₂O₃ on As-terminated GaAs(001): Its faces' As was allowed to bond to the film's metal but not to O, which sets a large dipole. Eight As atoms there are threefold. In HSE06 the film's bands, and probably its defects' levels with them, lie 1.0 eV lower against the channel than on a cation-terminated (001) face, and the barrier for electrons is 0.4 eV in place of 1.4. Measured barriers are nearer the latter."}, {"for": ["+1"], "about": "Plane-wave PAW DFT, with waves that fade out about a cutoff of 510 eV and end at 561, the one k-point (¼, ¼, ¼) and 0.01 eV of Gaussian smearing. A learned potential proposed each route, and r²SCAN and HSE06 each relaxed its ends and its elastic band, unless a member's note says otherwise. The other hybrids are single points on HSE06's path, and the other functionals on r²SCAN's. Each member has its own lowest route, so the partner atoms can differ, as well as what the series changes. A route has a start and an end. Each is this route's own local minimum, with the reactants or the products side by side, and their lowest form can lie well under it. Against 10 measured activation energies of H₂'s reaction with dangling bonds and of the H's loss, with zero-point terms, HSE06 was 0.35 eV off on average (16% of their size). That missed our marks, but beat predicting no change between like cases. The others' mean misses were: HISS 0.36 eV (17%), r²SCAN 0.39 eV (18%). At the Si and Ge of a channel, its barriers counted from H₂ in the gas were on average 0.33 eV too low (21%), and its energies to free an H atom 0.48 eV too high (18%). Some of the measured barriers count from H₂ dissolved in the oxide, which could move that first error by 0.1 eV (6%) either way. Those are all in Si, SiGe, SiC or SiO₂, and no other material's, passivant's or step's energy was checked. For Al₂O₃ on As-terminated GaAs(001), the HSE06 barrier for holes from GaAs into amorphous Al₂O₃, as a mean over its interfaces, is 1.01 eV (36%) over the median of 3 laboratories' measurements, which span 0.7 eV. For Al₂O₃ on As-terminated GaAs(001), the HSE06 barrier for electrons from the valence edge of GaAs into amorphous Al₂O₃, as a mean over its interfaces, is 1.87 eV (54%) under the median of 2 laboratories' measurements. On Al₂O₃ on As-terminated GaAs(001): Its faces' As was allowed to bond to the film's metal but not to O, which sets a large dipole. Eight As atoms there are threefold. In HSE06 the film's bands, and probably its defects' levels with them, lie 1.0 eV lower against the channel than on a cation-terminated (001) face, and the barrier for electrons is 0.4 eV in place of 1.4. Measured barriers are nearer the latter."}], "members": [{"member": "no added charge", "note": "It breaks As85–Ga94 and As101–H243. It forms As85–H243 and Ga94–As104. In HSE06 and r²SCAN H243 ends on As85 alone, and not midway in a bond.", "HSE06": 1.66, "HISS": 1.84, "r²SCAN": 1.58, "RPBE": 1.46}, {"member": "+1", "note": "It breaks As85–Ga94 and As101–H243. It forms As85–H243. In HSE06 and r²SCAN H243 ends on As85 alone, and not midway in a bond."}]}]}